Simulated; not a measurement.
{"formula": "PrAuSn", "space_group": "P6_3/mmc", "property": "Mössbauer parameters", "of": {"nucleus": "119Sn"}, "method": {"name": "r²SCAN", "program": "our DFT code", "known_error": "In our tests its isomer shifts missed 27 measured ones by 0.12 mm/s on average, and its splittings were typically a quarter off, and too large for tin(II)."}, "notes": ["The parameters are for atoms at rest. Velocities are for the γ ray of 23.87 keV. The splitting has the sign of eQVzz, for the excited level's tabulated quadrupole moment Q of −132 mb (Stone, IAEA, INDC(NDS)-0833, 2021).", "The isomer shift is against CaSnO₃ or SnO₂, from the density at the nucleus by a straight line that is fitted to the measured shifts of 27 sites. How well it ranks similar crystals hasn't been tested. Any hyperfine field from the 4f moments of Pr is left out.", "Spin–orbit coupling is left out, which can move the gradients at and beside Au and Sn. In our tests it moved some heavy elements' by next to nothing, and Bi's in Bi₂Se₃ by over half.", "The remaining notes are on the crystal's structure and ground state.", "A real form can lie above another if it is made at high pressure or temperature. DFT can also misrank two forms, as r²SCAN puts rutile above anatase, and hcp Co above bcc.", "Pr is calculated as trivalent, with its 4f electrons held in the core, so their moment and levels are left out. Its PAW file is pslibrary's, regenerated with an added f projector that was set by agreement with VASP.", "The ground state's values with spin–orbit coupling are our DFT code's without it, plus the changes that VASP finds in r²SCAN, since our DFT code can't add it with our PAW files that hold 4f electrons in the core."], "values": {"sites": {"Sn": {"isomer_shift_mm_per_s": 1.68, "quadrupole_splitting_mm_per_s": 0.48, "Vzz_1e21_V_per_m2": -5.81, "asymmetry": 0, "Vzz_axis": "along c"}}}, "structure": {"cell": {"a": 4.695, "c": 8.18}, "sites": [["Pr", "2a", 0, 0, 0], ["Au", "2c", "1/3", "2/3", 0.25], ["Sn", "2d", "1/3", "2/3", 0.75]], "relaxed_in": "r²SCAN", "starting_structure": "a calculated one from the Materials Project"}, "ground_state": {"method": "r²SCAN", "program": "our DFT code", "energy_above_hull_meV_per_atom": 53, "magnetic_order_without_4f_moments": "none"}, "notes_on_the_results": {"notes": ["By Löwdin's projections, Sn's valence shell holds 1.43 s and 3.35 p electrons, of which the p orbital along the axis of Vzz holds 1.19 electrons, and the two across it 1.08 each on average. These counts move charge from anions to cations, so they compare only between sites with like neighbours, and to about 0.03 electron. In our tests an imbalance of under 0.2 electron followed the gradient poorly. In a few test crystals an s electron was worth about +3.6 mm/s of shift, and a p electron −0.4.", "The remaining notes are on the crystal's structure and ground state.", "The crystal lies 53 meV per atom above another structure of this formula, one built by analogy with a form of SmAuSn, in space group F-43m."]}, "run_times": {"this_property": ["Our DFT code, r²SCAN single point with electric field gradients, 2 runs (6 atoms): 20 s (1,568 k-points) and 32 s (3,000 k-points) on 4 vCPUs (AMD EPYC).", "Our DFT code, r²SCAN single point (6 atoms, 726 k-points): 15 s on 4 vCPUs (AMD EPYC).", "Together these used 4.5 vCPU-minutes."]}}